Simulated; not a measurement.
{"formula": "MnIrBr6", "space_group": "P-31m", "property": "optical response and colour of a metal", "method": {"name": "r²SCAN+U+rVV10 (U = 1.7 eV on Mn)", "program": "dft", "known_error": "In our tests on 21 metals, its reflectance near 633 nm missed the measured one by 4 percentage points in the median, but by 19 to 28 in copper, TiN and AuAl₂, and in an earlier test by 38 in VN."}, "notes": ["The spectrum is that of independent particles, without local fields or spin–orbit coupling. The free electrons' damping isn't calculated, but taken as 0.1 eV. The transitions between bands are smeared by 0.1 eV, and their lifetimes, which would smooth peaks and dips, are left out.", "A reflectance is a flat surface's at normal incidence, and the colour is that of its mirror reflection in daylight. They and ε are means over polarisations. The film is free-standing and has that mean ε, and the sunlight is AM1.5G. The sphere is far smaller than the wavelength, and a value for a range is a mean over photon energy.", "The lowest plasmon is taken as the first energy at which ε₁ rises through zero with an ε₂ under 2, or under 5 if that zero is sharp. The strongest peak of energy loss can lie far higher.", "The remaining notes are on the crystal's structure and ground state.", "The magnetic orders were compared without spin–orbit coupling, which is strong on Ir, and can change which is lowest.", "r²SCAN+U+rVV10 can choose the wrong magnetic order, or give one to a crystal that really has none."], "caution": "The crystal's structure or ground state is in some doubt; see the notes after the results.", "values": {"unscreened_plasma_energy_of_free_electrons_eV": 1.37, "least_unscreened_plasma_energy_over_polarisations_eV": 1.0, "polarisation_of_plasmon_and_onset": "along c", "lowest_plasmon_eV": 1.07, "interband_onset_eV": null, "width_of_clear_window_above_plasmon_eV": 0.47, "reflectance_percent": {"450 nm": 19, "550 nm": 16, "633 nm": 12, "650 nm": 12}, "permittivity_at_633_nm": {"ε1": 4.1, "ε2": 0.57}, "interband_ε2": {"0.5 eV": 5.7, "0.75 eV": 4.4, "1 eV": 1.5, "1.25 eV": 0.89, "1.5 eV": 1.3, "2 eV": 0.41, "3 eV": 2.0, "5 eV": 3.0}, "colour_CIELAB": {"L*": 46, "a*": -5, "b*": -7, "C*": 9}, "sunlight_absorbed_by_an_opaque_piece_percent": 84, "daylight_through_a_10_nm_film_percent": 90, "width_of_hyperbolic_range_eV": 0.0, "absorption_of_a_small_sphere_in_water_um2_per_um3": {"400 to 700 nm": 4.1, "700 to 1350 nm": 4.7}, "mean_interband_ε2_from_800_to_2500_nm": 2.6}, "structure": {"cell": {"a": 6.393, "c": 6.301}, "sites": [["Mn", "1a", 0, 0, 0], ["Ir", "1b", 0, 0, 0.5], ["Br", "6k", 0.3142, 0, 0.267]], "relaxed_in": "r²SCAN+U+rVV10 (U = 1.7 eV on Mn)", "starting_structure": "a calculated one from the Alexandria database"}, "ground_state": {"method": "r²SCAN+U+rVV10", "program": "dft", "energy_above_hull_meV_per_atom": 47, "magnetic_order": "ferrimagnetic"}, "notes_on_the_results": {"notes": ["The free electrons' plasma energy is 1.37 eV (1.0 across c and 1.9 along c). The plasmon is given for light polarised along c, where the crystal conducts best. With the transitions between bands, the lowest plasmon lies at 1.07 eV, where that polarisation's ε₁ rises through zero and ε₂, with the free electrons' part, is 1.0. By axis, the lowest plasmons are: none under 8 eV (a zero at 0.50 eV is too damped) across c and 1.07 eV along c.", "Up to 8 eV, the mean ε₂ of the transitions between bands has local peaks of 1.4 at 1.4 eV, 2.2 at 2.8 eV, 4.2 at 3.8 eV and 6.0 at 5.4 eV. For light polarised along c, the ε₂ of the transitions between bands is already over 1 at 0.3 eV, the lowest energy that is looked at, so no onset is given. But it falls under 1 higher up. Counting only energies below 5 eV, it stays there longest from 1.57 eV, and that stretch ends at 2.54 eV. It stays under 1 from the plasmon up to 1.53 eV, which is a clear window of 0.47 eV.", "Between 0.5 and 5 eV, a small sphere of it in water absorbs with its most prominent peak at 0.91 eV, where its cross-section for each volume is 16 μm² per μm³ and ε is −2.3 + 2.6i for the polarisation that absorbs most. By 5 eV that cross-section has risen further, to 24. The sphere's plasmon needs ε₁ near −3.5 and a small ε₂.", "From 0.50 eV to 1.06 eV, ε₁ is negative for one polarisation and positive for another, and that is the widest of several such stretches. But to count as hyperbolic it has to be larger in size than ε₂ in both, and no such range is 0.05 eV wide. Within that stretch it comes nearest at 0.98 eV, where ε is 1.4 + 2.0i across c and −1.2 + 1.8i along c.", "These are the figures of the magnetic order that is given, and can change much with that order. The plasma energy and colour can be far off if the moments are false. Local fields would change ε most for light polarised perpendicular to its chains.", "The remaining notes are on the crystal's structure and ground state.", "The crystal's relaxation began in space group C2/m with 8 atoms in the primitive cell, and ended within 0.03 Å of the higher symmetry of space group P-31m.", "The crystal comes out as a metal with its U, which suits insulators: a U favours moments, and an order of charges or orbitals that would open a gap can be missed.", "Spin–orbit coupling takes the ground state's density of states at the Fermi level from 0.52 to 0.31 per eV per atom. So large a change may come from a sharp peak, and is then unreliable."]}, "run_times": {"this_property": ["r²SCAN+U+rVV10 single point with independent-particle optics (8 atoms, 448 k-points, 224-point k-mesh for the optics, 112 bands, k·p interpolation between the k-points, spin-polarised): 69 s on 16 vCPUs (Intel Xeon)."]}}